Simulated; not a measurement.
{"formula": "Ca2Sb2O2Se3", "space_group": "C2/m", "property": "relaxed structure and formation energy", "method": {"name": "r²SCAN", "program": "dft", "known_error": "On compounds other than oxides and halides in our tests, it missed measured formation enthalpies by 0.06 eV per atom and volumes by 1.6% on average. Its competing phases and elements may have used one too. Put on one zero, their energies agreed within 0.13 meV per atom in nine of ten, but about one magnetic run in fifty ended in another state."}, "notes": ["A learned potential took the relaxation's first steps, and DFT finished it. No distortion of lower symmetry was looked for, except any that an order of spins or orbitals brings, so the crystal may be unstable against one.", "The values with spin–orbit coupling rest on a further run, with no atom moved. All the others leave it out.", "The hull is built from a list of measured and predicted phases of these elements, in the same method. Most of those were relaxed by a learned potential and then loosely by DFT, which in a few left the potential's cell as it was.", "A label such as Se1 counts that element's sites, in the structure's order.", "The formation energy is relative to fcc Ca, rhombohedral Sb, O₂ molecules and trigonal Se.", "Our list of phases has no other structure of this formula, so none was compared."], "caution": "Some of these results are doubtful; see the notes after them.", "structure": {"cell": {"a": 12.988, "b": 3.924, "c": 9.194, "beta": 122.1}, "sites": [["Ca", "4i", 0.1129, 0, 0.4014], ["Sb", "4i", 0.305, 0, 0.8567], ["O", "4i", 0.3133, 0, 0.648], ["Se", "2a", 0, 0, 0], ["Se", "4i", 0.3758, 0, 0.3034]], "relaxed_in": "r²SCAN", "before_relaxation": {"source": "a calculated one, made by putting other elements into a structure from the Materials Project or the Crystallography Open Database and relaxing it with the learned potential PET-OMat", "space_group": "C2/m", "cell": {"a": 13.198, "b": 3.934, "c": 9.268, "beta": 122.56}, "sites": [["Ca", "4i", 0.114, 0, 0.4012], ["Sb", "4i", 0.3056, 0, 0.8591], ["O", "4i", 0.312, 0, 0.6469], ["Se", "2a", 0, 0, 0], ["Se", "4i", 0.3765, 0, 0.2997]]}}, "values": {"formation_energy_eV_per_atom": -1.642, "energy_above_hull_meV_per_atom": 4, "cohesive_energy_eV_per_atom": 4.14, "band_gap_eV": 0.44, "gap_is_direct": false, "least_direct_gap_eV": 0.86, "density_g_per_cm3": 4.96, "volume_Å3_per_atom": 22.05, "magnetic_order": "none", "formation_energy_with_spin_orbit_eV_per_atom": -1.635, "band_gap_with_spin_orbit_eV": 0.41, "least_direct_gap_with_spin_orbit_eV": 0.79, "dimensions_of_bonding": 3, "is_polar": false, "nearest_neighbours_Å": {"Sb–O": 1.98, "Ca–O": 2.33, "Sb–Se": 2.8}, "neighbours": {"Ca": "3 O (2 at 2.33 and 1 at 2.38 Å) and 5 Se (1 at 3.16, 2 at 3.29 and 2 at 3.35 Å) [1 more Se at 3.97 Å]", "Sb": "1 O at 1.98 Å and 4 Se (2 at 2.80 and 2 at 2.91 Å)", "O": "1 Sb at 1.98 Å and 3 Ca (2 at 2.33 and 1 at 2.38 Å)", "Se1": "4 Sb at 2.91 Å and 2 Ca at 3.16 Å", "Se2": "2 Sb at 2.80 Å (89° apart) and 4 Ca (2 at 3.29 and 2 at 3.35 Å)"}, "shortest_distances_of_other_pairs_Å": {"Ca–Sb": 3.56, "Ca–Ca": 3.6, "Sb–Sb": 3.92}, "lowest_mixture_of_other_formulas": [{"formula": "Ca2Sb2O7", "space_group": "Imma", "share_of_atoms": 0.349, "formation_energy_eV_per_atom": -2.36, "structure_is_from": "the Materials Project"}, {"formula": "CaSe", "space_group": "Fm-3m", "share_of_atoms": 0.318, "formation_energy_eV_per_atom": -2.324, "structure_is_from": "the Materials Project"}, {"formula": "Sb2Se3", "space_group": "Pnma", "share_of_atoms": 0.291, "formation_energy_eV_per_atom": -0.287, "structure_is_from": "the Materials Project"}, {"formula": "Sb", "share_of_atoms": 0.042}], "energy_above_that_mixture_meV_per_atom": 4}, "notes_on_the_results": {"notes": ["With a gap as narrow as this crystal's, r²SCAN can put the wrong valley lowest, as it does in Ge.", "In a separate calculation of its elastic constants at 0 K, a strain lowered the structure's energy, so it came out mechanically unstable. These values are for it undistorted.", "No moments survive from a start with parallel spins.", "The band gap is indirect, from the zone-boundary point k = (1, 0, 0) to a point near k = (1, 0.33, 0). The least direct gap lies at the zone-boundary point k = (1, 0, 0). Here k is in the reciprocal axes of the conventional cell.", "In r²SCAN, a gap as narrow as this crystal's is often half the real one, or less."]}, "run_times": {"relaxation_and_ground_state": ["The learned potential PET-MAD, first guess at the structure, which DFT may not use (9 atoms): 11 s on 4 vCPUs (AMD EPYC).", "r²SCAN single point, 3 runs (9 atoms): from 10 s (81 k-points) to 17 s (200 k-points) on 4 vCPUs (AMD EPYC), summing to 40 s.", "r²SCAN relaxation (9 atoms, 108 k-points, 5 steps): 11 s on 16 vCPUs (AMD EPYC).", "r²SCAN single point with band energies (9 atoms, 120 k-points, bands at 169 k-points): 16 s on 16 vCPUs (AMD EPYC).", "r²SCAN single point with band energies (9 atoms, 120 k-points, bands at 34 k-points): 14 s on 4 vCPUs (AMD EPYC).", "r²SCAN+SOC single point with band energies (9 atoms, 81 k-points, bands at 11 k-points): 7 s on 16 vCPUs (AMD EPYC).", "Together these used 13 vCPU-minutes."]}}